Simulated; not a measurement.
{"series": "the dangling bonds of one stack, in a stack of SiO₂ on the polar faces of GaN", "what_changes": "its site", "about": "These values are gathered from the members' own records, and the series may have further members that aren't given here. A pair of members is compared in the methods that have both. The methods disagree on it if two put it in opposite orders, each by more than any stated margin, and it's otherwise too close to tell if one is within that margin. Signs are counted likewise. A percentage is null where the mean size is within the margin. Agreement between methods doesn't show that they're right.", "quantities": [{"quantity": "the level +1/0, in eV over the valence edge of GaN", "methods_and_checks": ["Plane-wave PAW DFT, with waves that fade out about a cutoff of 510 eV and end at 561, the one k-point (¼, ¼, ¼) and 0.01 eV of Gaussian smearing. The meta-GGA r²SCAN and the screened hybrid HSE06 each relaxed all the atoms, at a fixed lattice. Each cell is a periodic stack of 200 to 350 atoms or so, and a charge's images are corrected for in a model of layered dielectrics. Each charge has the lowest form that a search found near that site with the charge kept at the defect. Where a level lies outside the stack's gap, one of its charges is only metastable, and may lie several eV over a form that gives its carrier to the bands. A layer's band edges are calculated apart, in the same functional on a k-mesh, and lined up by the potential at its inner atoms. They are the bulk material's, and lack a thin layer's confinement, though a monolayer's are those of the lone sheet. A crystal's have r²SCAN's shift from spin–orbit coupling, which nothing else has, and a glass's lie in the tails of its bands. Against 10 measured levels of dangling bonds at Si and SiC under SiO₂, HSE06 was 0.58 eV off on average (28% of the gap). That failed our check, as it did no better between like cases than predicting no change. On Si its +1/0 levels were on average 0.31 eV too low (28%), and its 0/−1 levels 0.13 eV too high (12%). On SiC those of a C adatom over a second-layer C, which may not be the measured centre, were 2.01 eV too high (62%). On the hollow site, which was tried afterwards, its +1/0 level was 0.43 eV too low (13%), and its 0/−1 level 0.92 eV too high (28%). Against 46 measured levels of main-group defects in bulk crystals, placed in the middle of such stacks' channels, HSE06 gave a value for 43, and was 0.13 eV off on average (7% of the gap). That missed our marks, but beat predicting no change between like cases. Against 24 measured levels of transition metals placed likewise, HSE06 was 0.18 eV off on average (13% of the gap). That passed our check. Against 9 measured levels in insulators, which are less surely assigned, HSE06 gave a value for 7, and was 0.54 eV off on average (8% of the insulator's calculated gap), mostly too low. That missed our marks, but beat predicting no change between like cases. Against 36 measured valence offsets at insulators, HSE06 was 0.73 eV off on average (36% of their size), mostly too low. That missed our marks, but beat predicting no change between like cases. HSE06's isotropic hyperfine couplings were a median of 22% from 9 measured ones. That missed our marks, but beat predicting no change between like cases."], "members": [{"member": "a dangling bond on Ga, backed by three N, 0.6 Å into the GaN from interface 1, the Ga face, (0001), of GaN under SiO₂ (at H156)", "HSE06": 2.93, "HISS": 3.41, "TASK": 2.37, "r²SCAN": 2.23}, {"member": "a dangling bond on Ga, backed by three N, 0.7 Å into the GaN from interface 1, the Ga face, (0001), of GaN under SiO₂ (at H155)", "HSE06": 3.0, "HISS": 3.48, "TASK": 2.44, "r²SCAN": 2.31}], "agreement": {"margin": 0.05, "HISS against HSE06": {"on_each_member's_sign": {"agree": 2, "disagree": 0}, "on_each_pair's_order": {"agree": 1, "disagree": 0}, "mean_difference": 0.48, "mean_absolute_difference_as_percent_of_the_mean_size": 16.2, "mean_absolute_difference_in_changes_between_members_as_percent_of_their_mean_size": 0.0}, "TASK against HSE06": {"on_each_member's_sign": {"agree": 2, "disagree": 0}, "on_each_pair's_order": {"agree": 1, "disagree": 0}, "mean_difference": -0.56, "mean_absolute_difference_as_percent_of_the_mean_size": 18.9, "mean_absolute_difference_in_changes_between_members_as_percent_of_their_mean_size": 0.0}, "r²SCAN against HSE06": {"on_each_member's_sign": {"agree": 2, "disagree": 0}, "on_each_pair's_order": {"agree": 1, "disagree": 0}, "mean_difference": -0.695, "mean_absolute_difference_as_percent_of_the_mean_size": 23.4, "mean_absolute_difference_in_changes_between_members_as_percent_of_their_mean_size": 14.3}}}, {"quantity": "the level 0/−1, in eV over the valence edge of GaN", "methods_and_checks": ["Plane-wave PAW DFT, with waves that fade out about a cutoff of 510 eV and end at 561, the one k-point (¼, ¼, ¼) and 0.01 eV of Gaussian smearing. The meta-GGA r²SCAN and the screened hybrid HSE06 each relaxed all the atoms, at a fixed lattice. Each cell is a periodic stack of 200 to 350 atoms or so, and a charge's images are corrected for in a model of layered dielectrics. Each charge has the lowest form that a search found near that site with the charge kept at the defect. Where a level lies outside the stack's gap, one of its charges is only metastable, and may lie several eV over a form that gives its carrier to the bands. A layer's band edges are calculated apart, in the same functional on a k-mesh, and lined up by the potential at its inner atoms. They are the bulk material's, and lack a thin layer's confinement, though a monolayer's are those of the lone sheet. A crystal's have r²SCAN's shift from spin–orbit coupling, which nothing else has, and a glass's lie in the tails of its bands. Against 10 measured levels of dangling bonds at Si and SiC under SiO₂, HSE06 was 0.58 eV off on average (28% of the gap). That failed our check, as it did no better between like cases than predicting no change. On Si its +1/0 levels were on average 0.31 eV too low (28%), and its 0/−1 levels 0.13 eV too high (12%). On SiC those of a C adatom over a second-layer C, which may not be the measured centre, were 2.01 eV too high (62%). On the hollow site, which was tried afterwards, its +1/0 level was 0.43 eV too low (13%), and its 0/−1 level 0.92 eV too high (28%). Against 46 measured levels of main-group defects in bulk crystals, placed in the middle of such stacks' channels, HSE06 gave a value for 43, and was 0.13 eV off on average (7% of the gap). That missed our marks, but beat predicting no change between like cases. Against 24 measured levels of transition metals placed likewise, HSE06 was 0.18 eV off on average (13% of the gap). That passed our check. Against 9 measured levels in insulators, which are less surely assigned, HSE06 gave a value for 7, and was 0.54 eV off on average (8% of the insulator's calculated gap), mostly too low. That missed our marks, but beat predicting no change between like cases. Against 36 measured valence offsets at insulators, HSE06 was 0.73 eV off on average (36% of their size), mostly too low. That missed our marks, but beat predicting no change between like cases. HSE06's isotropic hyperfine couplings were a median of 22% from 9 measured ones. That missed our marks, but beat predicting no change between like cases."], "members": [{"member": "a dangling bond on Ga, backed by three N, 0.6 Å into the GaN from interface 1, the Ga face, (0001), of GaN under SiO₂ (at H156)", "HSE06": 3.57, "HISS": 4.19, "TASK": 3.29, "r²SCAN": 2.9}, {"member": "a dangling bond on Ga, backed by three N, 0.7 Å into the GaN from interface 1, the Ga face, (0001), of GaN under SiO₂ (at H155)", "HSE06": 3.76, "HISS": 4.41, "TASK": 3.53, "r²SCAN": 3.07}, {"member": "a dangling bond on N, backed by three Ga, 1.0 Å into the GaN from interface 2, the N face, (000-1), of GaN under SiO₂ (at H174)", "HSE06": 1.68, "HISS": 2.1, "TASK": 1.19, "r²SCAN": 1.17}, {"member": "a dangling bond on N, backed by three Ga, 1.1 Å into the GaN from interface 2, the N face, (000-1), of GaN under SiO₂ (at H173)", "HSE06": 1.71, "HISS": 2.15, "TASK": 1.2, "r²SCAN": 1.2}], "agreement": {"margin": 0.05, "HISS against HSE06": {"on_each_member's_sign": {"agree": 4, "disagree": 0}, "on_each_pair's_order": {"agree": 5, "disagree": 0, "too_close_to_tell": 1}, "mean_difference": 0.533, "mean_absolute_difference_as_percent_of_the_mean_size": 19.9, "mean_absolute_difference_in_changes_between_members_as_percent_of_their_mean_size": 10.7}, "TASK against HSE06": {"on_each_member's_sign": {"agree": 4, "disagree": 0}, "on_each_pair's_order": {"agree": 5, "disagree": 0, "too_close_to_tell": 1}, "mean_difference": -0.377, "mean_absolute_difference_as_percent_of_the_mean_size": 14.1, "mean_absolute_difference_in_changes_between_members_as_percent_of_their_mean_size": 13.0}, "r²SCAN against HSE06": {"on_each_member's_sign": {"agree": 4, "disagree": 0}, "on_each_pair's_order": {"agree": 5, "disagree": 0, "too_close_to_tell": 1}, "mean_difference": -0.595, "mean_absolute_difference_as_percent_of_the_mean_size": 22.2, "mean_absolute_difference_in_changes_between_members_as_percent_of_their_mean_size": 8.6}}}, {"quantity": "the formation energy of charge +1, in eV, from the site with its H, with atoms exchanged with their elements and the Fermi level at the valence edge of GaN", "methods_and_checks": ["Plane-wave PAW DFT, with waves that fade out about a cutoff of 510 eV and end at 561, the one k-point (¼, ¼, ¼) and 0.01 eV of Gaussian smearing. The meta-GGA r²SCAN and the screened hybrid HSE06 each relaxed all the atoms, at a fixed lattice. Each cell is a periodic stack of 200 to 350 atoms or so, and a charge's images are corrected for in a model of layered dielectrics. Each charge has the lowest form that a search found near that site with the charge kept at the defect. Where a level lies outside the stack's gap, one of its charges is only metastable, and may lie several eV over a form that gives its carrier to the bands. A layer's band edges are calculated apart, in the same functional on a k-mesh, and lined up by the potential at its inner atoms. They are the bulk material's, and lack a thin layer's confinement, though a monolayer's are those of the lone sheet. A crystal's have r²SCAN's shift from spin–orbit coupling, which nothing else has, and a glass's lie in the tails of its bands. Against 10 measured levels of dangling bonds at Si and SiC under SiO₂, HSE06 was 0.58 eV off on average (28% of the gap). That failed our check, as it did no better between like cases than predicting no change. On Si its +1/0 levels were on average 0.31 eV too low (28%), and its 0/−1 levels 0.13 eV too high (12%). On SiC those of a C adatom over a second-layer C, which may not be the measured centre, were 2.01 eV too high (62%). On the hollow site, which was tried afterwards, its +1/0 level was 0.43 eV too low (13%), and its 0/−1 level 0.92 eV too high (28%). Against 46 measured levels of main-group defects in bulk crystals, placed in the middle of such stacks' channels, HSE06 gave a value for 43, and was 0.13 eV off on average (7% of the gap). That missed our marks, but beat predicting no change between like cases. Against 24 measured levels of transition metals placed likewise, HSE06 was 0.18 eV off on average (13% of the gap). That passed our check. Against 9 measured levels in insulators, which are less surely assigned, HSE06 gave a value for 7, and was 0.54 eV off on average (8% of the insulator's calculated gap), mostly too low. That missed our marks, but beat predicting no change between like cases. Against 36 measured valence offsets at insulators, HSE06 was 0.73 eV off on average (36% of their size), mostly too low. That missed our marks, but beat predicting no change between like cases. HSE06's isotropic hyperfine couplings were a median of 22% from 9 measured ones. That missed our marks, but beat predicting no change between like cases."], "members": [{"member": "a dangling bond on Ga, backed by three N, 0.6 Å into the GaN from interface 1, the Ga face, (0001), of GaN under SiO₂ (at H156)", "HSE06": -1.91, "HISS": -2.25, "r²SCAN": -1.23}, {"member": "a dangling bond on Ga, backed by three N, 0.7 Å into the GaN from interface 1, the Ga face, (0001), of GaN under SiO₂ (at H155)", "HSE06": -1.93, "HISS": -2.28, "r²SCAN": -1.26}], "agreement": {"margin": 0.05, "all methods": {"on_each_member's_sign": {"agree": 2, "disagree": 0}, "on_each_pair's_order": {"agree": 0, "disagree": 0, "too_close_to_tell": 1}}, "HISS against HSE06": {"on_each_member's_sign": {"agree": 2, "disagree": 0}, "on_each_pair's_order": {"agree": 0, "disagree": 0, "too_close_to_tell": 1}, "mean_difference": -0.345, "mean_absolute_difference_as_percent_of_the_mean_size": 18.0, "mean_absolute_difference_in_changes_between_members_as_percent_of_their_mean_size": null}, "r²SCAN against HSE06": {"on_each_member's_sign": {"agree": 2, "disagree": 0}, "on_each_pair's_order": {"agree": 0, "disagree": 0, "too_close_to_tell": 1}, "mean_difference": 0.675, "mean_absolute_difference_as_percent_of_the_mean_size": 35.2, "mean_absolute_difference_in_changes_between_members_as_percent_of_their_mean_size": null}}}, {"quantity": "the formation energy of charge 0, in eV, from the site with its H, with atoms exchanged with their elements", "methods_and_checks": ["Plane-wave PAW DFT, with waves that fade out about a cutoff of 510 eV and end at 561, the one k-point (¼, ¼, ¼) and 0.01 eV of Gaussian smearing. The meta-GGA r²SCAN and the screened hybrid HSE06 each relaxed all the atoms, at a fixed lattice. Each cell is a periodic stack of 200 to 350 atoms or so, and a charge's images are corrected for in a model of layered dielectrics. Each charge has the lowest form that a search found near that site with the charge kept at the defect. Where a level lies outside the stack's gap, one of its charges is only metastable, and may lie several eV over a form that gives its carrier to the bands. A layer's band edges are calculated apart, in the same functional on a k-mesh, and lined up by the potential at its inner atoms. They are the bulk material's, and lack a thin layer's confinement, though a monolayer's are those of the lone sheet. A crystal's have r²SCAN's shift from spin–orbit coupling, which nothing else has, and a glass's lie in the tails of its bands. Against 10 measured levels of dangling bonds at Si and SiC under SiO₂, HSE06 was 0.58 eV off on average (28% of the gap). That failed our check, as it did no better between like cases than predicting no change. On Si its +1/0 levels were on average 0.31 eV too low (28%), and its 0/−1 levels 0.13 eV too high (12%). On SiC those of a C adatom over a second-layer C, which may not be the measured centre, were 2.01 eV too high (62%). On the hollow site, which was tried afterwards, its +1/0 level was 0.43 eV too low (13%), and its 0/−1 level 0.92 eV too high (28%). Against 46 measured levels of main-group defects in bulk crystals, placed in the middle of such stacks' channels, HSE06 gave a value for 43, and was 0.13 eV off on average (7% of the gap). That missed our marks, but beat predicting no change between like cases. Against 24 measured levels of transition metals placed likewise, HSE06 was 0.18 eV off on average (13% of the gap). That passed our check. Against 9 measured levels in insulators, which are less surely assigned, HSE06 gave a value for 7, and was 0.54 eV off on average (8% of the insulator's calculated gap), mostly too low. That missed our marks, but beat predicting no change between like cases. Against 36 measured valence offsets at insulators, HSE06 was 0.73 eV off on average (36% of their size), mostly too low. That missed our marks, but beat predicting no change between like cases. HSE06's isotropic hyperfine couplings were a median of 22% from 9 measured ones. That missed our marks, but beat predicting no change between like cases."], "members": [{"member": "a dangling bond on Ga, backed by three N, 0.6 Å into the GaN from interface 1, the Ga face, (0001), of GaN under SiO₂ (at H156)", "HSE06": 1.02, "HISS": 1.16, "r²SCAN": 1.0}, {"member": "a dangling bond on Ga, backed by three N, 0.7 Å into the GaN from interface 1, the Ga face, (0001), of GaN under SiO₂ (at H155)", "HSE06": 1.07, "HISS": 1.2, "r²SCAN": 1.05}, {"member": "a dangling bond on N, backed by three Ga, 1.0 Å into the GaN from interface 2, the N face, (000-1), of GaN under SiO₂ (at H174)", "HSE06": 2.65, "HISS": 2.69, "r²SCAN": 2.51}, {"member": "a dangling bond on N, backed by three Ga, 1.1 Å into the GaN from interface 2, the N face, (000-1), of GaN under SiO₂ (at H173)", "HSE06": 2.71, "HISS": 2.74, "r²SCAN": 2.58}], "agreement": {"margin": 0.05, "all methods": {"on_each_member's_sign": {"agree": 4, "disagree": 0}, "on_each_pair's_order": {"agree": 4, "disagree": 0, "too_close_to_tell": 2}}, "HISS against HSE06": {"on_each_member's_sign": {"agree": 4, "disagree": 0}, "on_each_pair's_order": {"agree": 4, "disagree": 0, "too_close_to_tell": 2}, "mean_difference": 0.085, "mean_absolute_difference_as_percent_of_the_mean_size": 4.6, "mean_absolute_difference_in_changes_between_members_as_percent_of_their_mean_size": 6.3}, "r²SCAN against HSE06": {"on_each_member's_sign": {"agree": 4, "disagree": 0}, "on_each_pair's_order": {"agree": 5, "disagree": 0, "too_close_to_tell": 1}, "mean_difference": -0.0775, "mean_absolute_difference_as_percent_of_the_mean_size": 4.2, "mean_absolute_difference_in_changes_between_members_as_percent_of_their_mean_size": 7.1}}}, {"quantity": "the formation energy of charge −1, in eV, from the site with its H, with atoms exchanged with their elements and the Fermi level at the valence edge of GaN", "methods_and_checks": ["Plane-wave PAW DFT, with waves that fade out about a cutoff of 510 eV and end at 561, the one k-point (¼, ¼, ¼) and 0.01 eV of Gaussian smearing. The meta-GGA r²SCAN and the screened hybrid HSE06 each relaxed all the atoms, at a fixed lattice. Each cell is a periodic stack of 200 to 350 atoms or so, and a charge's images are corrected for in a model of layered dielectrics. Each charge has the lowest form that a search found near that site with the charge kept at the defect. Where a level lies outside the stack's gap, one of its charges is only metastable, and may lie several eV over a form that gives its carrier to the bands. A layer's band edges are calculated apart, in the same functional on a k-mesh, and lined up by the potential at its inner atoms. They are the bulk material's, and lack a thin layer's confinement, though a monolayer's are those of the lone sheet. A crystal's have r²SCAN's shift from spin–orbit coupling, which nothing else has, and a glass's lie in the tails of its bands. Against 10 measured levels of dangling bonds at Si and SiC under SiO₂, HSE06 was 0.58 eV off on average (28% of the gap). That failed our check, as it did no better between like cases than predicting no change. On Si its +1/0 levels were on average 0.31 eV too low (28%), and its 0/−1 levels 0.13 eV too high (12%). On SiC those of a C adatom over a second-layer C, which may not be the measured centre, were 2.01 eV too high (62%). On the hollow site, which was tried afterwards, its +1/0 level was 0.43 eV too low (13%), and its 0/−1 level 0.92 eV too high (28%). Against 46 measured levels of main-group defects in bulk crystals, placed in the middle of such stacks' channels, HSE06 gave a value for 43, and was 0.13 eV off on average (7% of the gap). That missed our marks, but beat predicting no change between like cases. Against 24 measured levels of transition metals placed likewise, HSE06 was 0.18 eV off on average (13% of the gap). That passed our check. Against 9 measured levels in insulators, which are less surely assigned, HSE06 gave a value for 7, and was 0.54 eV off on average (8% of the insulator's calculated gap), mostly too low. That missed our marks, but beat predicting no change between like cases. Against 36 measured valence offsets at insulators, HSE06 was 0.73 eV off on average (36% of their size), mostly too low. That missed our marks, but beat predicting no change between like cases. HSE06's isotropic hyperfine couplings were a median of 22% from 9 measured ones. That missed our marks, but beat predicting no change between like cases."], "members": [{"member": "a dangling bond on Ga, backed by three N, 0.6 Å into the GaN from interface 1, the Ga face, (0001), of GaN under SiO₂ (at H156)", "HSE06": 4.6, "HISS": 5.35, "r²SCAN": 3.9}, {"member": "a dangling bond on Ga, backed by three N, 0.7 Å into the GaN from interface 1, the Ga face, (0001), of GaN under SiO₂ (at H155)", "HSE06": 4.83, "HISS": 5.61, "r²SCAN": 4.12}, {"member": "a dangling bond on N, backed by three Ga, 1.0 Å into the GaN from interface 2, the N face, (000-1), of GaN under SiO₂ (at H174)", "HSE06": 4.33, "HISS": 4.79, "r²SCAN": 3.68}, {"member": "a dangling bond on N, backed by three Ga, 1.1 Å into the GaN from interface 2, the N face, (000-1), of GaN under SiO₂ (at H173)", "HSE06": 4.42, "HISS": 4.89, "r²SCAN": 3.78}], "agreement": {"margin": 0.05, "all methods": {"on_each_member's_sign": {"agree": 4, "disagree": 0}, "on_each_pair's_order": {"agree": 6, "disagree": 0}}, "HISS against HSE06": {"on_each_member's_sign": {"agree": 4, "disagree": 0}, "on_each_pair's_order": {"agree": 6, "disagree": 0}, "mean_difference": 0.615, "mean_absolute_difference_as_percent_of_the_mean_size": 13.5, "mean_absolute_difference_in_changes_between_members_as_percent_of_their_mean_size": 73.8}, "r²SCAN against HSE06": {"on_each_member's_sign": {"agree": 4, "disagree": 0}, "on_each_pair's_order": {"agree": 6, "disagree": 0}, "mean_difference": -0.675, "mean_absolute_difference_as_percent_of_the_mean_size": 14.9, "mean_absolute_difference_in_changes_between_members_as_percent_of_their_mean_size": 15.5}}}]}